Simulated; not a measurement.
{"formula": "C24H26Br2Si2", "space_group": "P-1", "property": "relaxed structure and formation energy", "method": {"name": "r²SCAN+rVV10", "program": "dft", "known_error": "On molecular and organic crystals with hydrogen in our tests, none with a Hubbard U, it put 14 formation energies 0.1 eV per atom below their measured enthalpies, and made volumes 5% too small, on average. Its competing phases and elements may have used any of our builds. Put on one zero, their energies agreed within 0.13 meV per atom in nine of ten, but about one magnetic run in fifty ended in another state."}, "notes": ["The hull is built from a list of measured and predicted phases of these elements, in the same method. Most of those were relaxed by a learned potential and then loosely by DFT, which in a few left the potential's cell as it was.", "The formation energy leaves out zero-point energy, which matters with so much hydrogen.", "The cohesive energy is relative to free atoms, and not to free molecules.", "An organic compound can lie far above the hull and still keep, since its bonds change only over high barriers.", "The groups are judged by their atoms' distances, and leave out bonds to metals.", "A label such as C1 counts that element's sites, in the structure's order.", "Our list of phases has no other structure of this formula, so none was compared.", "In a crystal of molecules, the gap in r²SCAN+rVV10 was typically 35 to 45% narrower than by G₀W₀ in our tests."], "values": {"formation_energy_eV_per_atom": 0.0, "energy_above_hull_meV_per_atom": 214, "cohesive_energy_eV_per_atom": 4.78, "band_gap_eV": 2.31, "gap_is_direct": false, "least_direct_gap_eV": 2.33, "density_g_per_cm3": 1.48, "volume_Å3_per_atom": 10.99, "magnetic_order": "none", "covalent_groups_of_non_metals_per_formula_unit": {"C24H26Br2Si2": 1}, "dimensions_of_bonding": 0, "is_polar": false, "nearest_neighbours_Å": {"C–H": 1.08, "C–C": 1.22, "Si–C": 1.83, "C–Br": 1.9}, "neighbours": {"Si": "4 C (1 at 1.83, 1 at 1.86 and 2 at 1.87 Å) [SiC₄ tetrahedron]", "C1 and C5": "3 C at 1.38 to 1.48 Å", "C2": "2 C at 1.22 and 1.41 Å (174° apart)", "C3, C6 and C9": "3 H at 1.09 Å and 1 Si at 1.86 to 1.87 Å", "C4": "1 C at 1.22 Å and 1 Si at 1.83 Å (C–C–Si 177°)", "C7, C8, C10 and C12": "1 H at 1.08 Å and 2 C at 1.39 to 1.40 Å (C–C–C 119 to 121°)", "C11": "2 C at 1.39 Å (122° apart) and 1 Br at 1.90 Å", "H1, H2, H3, H4, H5, H6, H7, H8, H9, H10, H11, H12 and H13": "1 C at 1.08 to 1.09 Å", "Br": "1 C at 1.90 Å"}, "lowest_mixture_of_other_formulas": [{"formula": "CH4", "space_group": "I-43m", "share_of_atoms": 0.556, "formation_energy_eV_per_atom": -0.258, "structure_is_from": "the Materials Project"}, {"formula": "C", "share_of_atoms": 0.296}, {"formula": "SiCH2Br2", "space_group": "P-1", "share_of_atoms": 0.111, "formation_energy_eV_per_atom": -0.536, "structure_is_by_analogy": true}, {"formula": "SiC", "space_group": "P6_3mc", "share_of_atoms": 0.037, "formation_energy_eV_per_atom": -0.324, "structure_is_from": "the Materials Project"}], "energy_above_that_mixture_meV_per_atom": 214}, "structure": {"cell": {"a": 7.406, "b": 8.981, "c": 9.814, "alpha": 112.52, "beta": 96.25, "gamma": 94.85}, "sites": [["Si", "2i", 0.224, 0.2969, 0.0328], ["C", "2i", 0.0398, 0.993, 0.438], ["C", "2i", 0.0486, 0.1054, 0.708], ["C", "2i", 0.069, 0.2648, 0.159], ["C", "2i", 0.1143, 0.1827, 0.8388], ["C", "2i", 0.2213, 0.0804, 0.4446], ["C", "2i", 0.2688, 0.5163, 0.063], ["C", "2i", 0.2773, 0.2423, 0.5428], ["C", "2i", 0.3391, 1.0005, 0.3465], ["C", "2i", 0.442, 0.213, 0.057], ["C", "2i", 0.4484, 0.3211, 0.5461], ["C", "2i", 0.4353, 0.7639, 0.5481], ["C", "2i", 0.4883, 0.9237, 0.6492], ["H", "2i", 0.0347, 0.1357, 0.1354], ["H", "2i", 0.059, 0.6852, 0.8508], ["H", "2i", 0.1356, 0.325, 0.2752], ["H", "2i", 0.1434, 0.5731, 0.0752], ["H", "2i", 0.1858, 0.309, 0.6153], ["H", "2i", 0.2955, 0.8758, 0.2678], ["H", "2i", 0.3251, 0.5288, 0.9691], ["H", "2i", 0.3675, 0.5849, 0.1641], ["H", "2i", 0.4098, 0.0899, 0.0517], ["H", "2i", 0.3954, 0.9877, 0.7219], ["H", "2i", 0.5247, 0.2856, 0.1658], ["H", "2i", 0.4895, 0.4477, 0.6199], ["H", "2i", 0.4739, 0.7919, 0.029], ["Br", "2i", 0.198, 0.6597, 0.5404]], "relaxed_in": "r²SCAN+rVV10", "before_relaxation": {"source": "a measured one from the Crystallography Open Database", "space_group": "P-1", "cell": {"a": 7.578, "b": 9.113, "c": 9.988, "alpha": 114.28, "beta": 94.31, "gamma": 95.9}, "sites": [["Si", "2i", 0.2107, 0.2915, 0.0316], ["C", "2i", 0.0386, 0.9944, 0.4388], ["C", "2i", 0.0494, 0.1041, 0.7087], ["C", "2i", 0.0504, 0.2584, 0.1502], ["C", "2i", 0.1115, 0.179, 0.8363], ["C", "2i", 0.2193, 0.0816, 0.4461], ["C", "2i", 0.2596, 0.5108, 0.0713], ["C", "2i", 0.2728, 0.2447, 0.5426], ["C", "2i", 0.3383, 0.9994, 0.3515], ["C", "2i", 0.4205, 0.2103, 0.0552], ["C", "2i", 0.4421, 0.3222, 0.5471], ["C", "2i", 0.4418, 0.7649, 0.5448], ["C", "2i", 0.4924, 0.9255, 0.6435], ["H", "2i", 0.006, 0.135, 0.122], ["H", "2i", 0.057, 0.714, 0.861], ["H", "2i", 0.098, 0.315, 0.245], ["H", "2i", 0.158, 0.552, 0.072], ["H", "2i", 0.197, 0.301, 0.603], ["H", "2i", 0.298, 0.889, 0.287], ["H", "2i", 0.323, 0.524, 0.994], ["H", "2i", 0.336, 0.565, 0.157], ["H", "2i", 0.387, 0.106, 0.037], ["H", "2i", 0.416, 0.984, 0.71], ["H", "2i", 0.475, 0.267, 0.152], ["H", "2i", 0.478, 0.437, 0.614], ["H", "2i", 0.489, 0.782, 0.024], ["Br", "2i", 0.2076, 0.6615, 0.5342]]}}, "measured": ["Measured at 120 K: a = 7.578 Å, b = 9.113 Å, c = 9.988 Å, α = 114.28°, β = 94.31° and γ = 95.90° (Gluyas et al., The Journal of organic chemistry, 2015; COD 4031736). The relaxed volume is 4.3% smaller. In the measured cell, the relaxed fractional coordinates put every atom but H within 0.17 Å of its measured place, and every H within 0.39 Å. A measured place of H is often rough, above all where it was found with X-rays, which hardly see H and put it too near the atom that it is bonded to."], "notes_on_the_results": {"notes": ["DFT reaches this structure both by itself and after a learned potential has taken the relaxation's first steps. No distortion of lower symmetry was looked for, except any that an order of spins or orbitals brings, so the crystal may be unstable against one.", "The strongest bonds, judged by their lengths, form separate Si₂C₂₄H₂₆Br₂ groups, and the shortest contact between those is H–H at 2.20 Å. Between atoms other than H it is C–C at 3.39 Å.", "The formation energy is relative to diamond Si, graphite, H₂ molecules and solid Br₂.", "No moments survive from a start with parallel spins.", "The band gap is indirect, from the zone-boundary point k = (0.5, 0.5, −0.5) to the zone-boundary point k = (0, 0.5, −0.5). The least direct gap lies at the zone-boundary point k = (0.5, 0.5, −0.5). Here k is in the reciprocal axes of the conventional cell."]}, "run_times": {"relaxation_and_ground_state": ["The learned potential PET-MAD, first guess at the structure, which DFT may not use (54 atoms): 47 s on 4 vCPUs (AMD EPYC).", "r²SCAN+rVV10 single point, 2 runs (54 atoms, 18 k-points, spin-polarised): 10 to 12 s each on 16 vCPUs (AMD EPYC).", "r²SCAN+rVV10 relaxation, 4 runs (54 atoms): from 10 s (18 k-points, 2 steps) to 38 s (18 k-points, 14 steps) on 16 vCPUs, summing to 97 s.", "r²SCAN+rVV10 single point with band energies, 2 runs (54 atoms, 18 k-points): 13 s (bands at 30 k-points) and 20 s (bands at 77 k-points) on 16 vCPUs (AMD EPYC).", "Together these used 44 vCPU-minutes."]}}